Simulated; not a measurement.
{"material": "amorphous In₆₄Sn₃₁Zn₅ oxide", "family": "amorphous oxide semiconductors", "design": {"base": "In", "second": "Sn", "second_percent": 31, "third": "Zn", "third_percent": 5, "fourth": null, "fourth_percent": 0}, "nominal_atomic_percent": {"In": 24.33, "O": 61.98, "Sn": 11.79, "Zn": 1.9}, "method": "One cell of this glass, which learned potentials quenched from the melt and DFT then relaxed. One cell's values scatter about the glass's. Springs kept the hot anions from pairing. So fast a quench leaves more disorder than a real glass has, and the composition may really crystallise or unmix. VASP then calculated the cells in r²SCAN+rVV10 at one k-point, without spin. A cell counts as relaxed if no force is over 0.15 eV/Å. A learned potential proposes how the ions follow a strain or a field, and directions in which it slides are pinned. That can leave one cell's modulus a fifth too high. The moduli are Voigt's averages, an upper bound. Neighbours are counted within 1.32 times the cation's usual distance to its three nearest anions, and their means are over the cations. The mean bond length averages each kind of bond's median. The formation energy is from the elements' crystals and molecules, whose runs had their own cutoff and k-meshes, with no correction. The electrons' responses are plain r²SCAN's. ε∞ is from our DFT code, by perturbation theory on a 3×3×3 mesh, with the cells as VASP had relaxed them. The ions' part of κ is VASP's, with Born charges from a finite field at one k-point. The spectrum is VASP's, of independent electrons on a 3×3×3 mesh, with the empty bands raised by HSE06's shift. Tauc's line is fitted where α is 30,000 to 200,000 per cm, and no gap is given where it ends well below the cells' lowest transitions. The index is at 633 nm, from our DFT code's ε∞, with that spectrum's dispersion.", "check_against_measurements": {"summary": "Against measurements on dense films and bulk glasses of oxides and oxynitrides, this method's mean error, and its root-mean-square error in a change, were: density 1% low and 5% (45 cases); Young's modulus 18% low and 21% (29 cases); index 1% high and 3% (34 cases); dielectric constant κ 3% low and 37% (76 cases); Tauc gap 13% low and 23% (31 cases, and 1 with no value). Over amorphous materials of all sorts, they were 1% high and 2% for 50 bond lengths, and 1% high and 13% for 53 coordination numbers. No formation energy or thermal conductivity was compared. Those cases had ε∞ from VASP's finite field at one k-point, so the index and κ with our DFT code's ε∞ haven't been compared with measurements.", "properties": {"density": {"bar": "met", "least_change_taken_as_resolved": "12%"}, "Young's modulus": {"bar": "missed, with an error in a change of 21% (23% among films), against a bar of 11% and 64% for predicting no change", "least_change_taken_as_resolved": "26%"}, "refractive index": {"bar": "missed, with an error in a change of 4.1% among films, against a bar of 3.5% and 19% for predicting no change", "least_change_taken_as_resolved": "7%"}, "dielectric constant κ": {"bar": "missed, with an error in a change of 37% (45% among films), against a bar of 15% and 90% for predicting no change", "least_change_taken_as_resolved": "57%"}, "mean bond length": {"bar": "missed, with an error in a change of 2.7% among films, against a bar of 2% and 22% for predicting no change", "least_change_taken_as_resolved": "4%"}, "mean coordination number": {"bar": "missed, with an error in a change of 13% (15% among films), against a bar of 10% and 69% for predicting no change", "least_change_taken_as_resolved": "17%"}}}, "atoms_in_the_cell": {"In": 24, "O": 62, "Sn": 12, "Zn": 2}, "density_g_per_cm3": 6.892, "youngs_modulus_gpa": 111.34, "mean_coordination": 5.947, "mean_bond_length_angstrom": 2.138, "formation_energy_ev_per_atom": -1.783, "static_dielectric_constant": 28.185, "refractive_index": 2.185, "bulk_modulus_gpa": 122.178, "shear_modulus_gpa": 41.295, "electronic_dielectric_constant": 4.495, "hse06_gap_between_levels_at_gamma_ev": 2.247, "failures": [], "structure_from_the_learned_potential": {"cubic_cell_side_angstrom": 10.884, "positions_angstrom": {"In": [[6.425, 0.494, 9.562], [1.938, 7.921, 9.691], [8.995, 10.396, 7.353], [5.059, 4.318, 6.127], [9.806, 6.877, 8.371], [5.4, 3.048, 0.624], [3.162, 3.053, 8.676], [4.148, 5.976, 0.854], [10.821, 4.845, 10.825], [4.739, 0.579, 6.963], [1.617, 5.498, 7.022], [10.315, 0.171, 4.453], [8.632, 5.271, 5.823], [7.938, 3.571, 9.006], [7.324, 1.71, 5.448], [3.532, 8.539, 2.876], [6.718, 4.149, 3.186], [8.712, 1.357, 1.65], [7.654, 6.106, 0.194], [9.505, 7.777, 2.47], [0.552, 7.872, 5.164], [3.284, 10.826, 10.349], [10.007, 4.618, 3.061], [2.902, 5.41, 3.581]], "O": [[0.659, 6.3, 9.504], [10.567, 6.568, 3.772], [9.246, 1.17, 5.942], [5.41, 10.19, 2.633], [7.984, 8.115, 0.501], [1.706, 3.34, 10.392], [7.654, 9.735, 8.915], [7.568, 9.393, 6.114], [0.992, 3.627, 7.69], [8.917, 3.693, 7.257], [6.838, 1.091, 7.441], [5.079, 9.395, 7.55], [2.008, 9.8, 8.95], [4.973, 5.332, 4.213], [2.125, 4.531, 5.184], [6.234, 4.42, 7.954], [10.024, 3.828, 4.97], [3.615, 4.211, 1.842], [5.457, 0.604, 4.881], [3.936, 2.495, 6.489], [6.875, 3.655, 5.25], [3.012, 10.29, 6.249], [10.836, 9.695, 6.239], [4.435, 4.238, 10.083], [5.256, 7.564, 1.878], [3.702, 6.866, 9.946], [10.644, 6.37, 6.515], [4.486, 1.221, 9.047], [0.722, 4.065, 1.853], [7.049, 2.317, 10.426], [2.387, 9.195, 0.666], [7.53, 8.514, 3.043], [8.861, 5.434, 9.583], [2.228, 7.521, 7.384], [3.915, 1.523, 0.965], [6.216, 5.016, 1.197], [6.41, 7.025, 9.456], [8.054, 0.394, 3.796], [5.843, 2.317, 2.594], [8.507, 3.251, 2.399], [0.082, 9.252, 3.531], [5.226, 9.921, 10.585], [3.542, 4.87, 7.628], [1.487, 0.953, 0.557], [9.838, 3.125, 10.158], [7.628, 10.661, 0.72], [2.652, 6.791, 2.112], [0.983, 1.367, 5.737], [5.153, 8.466, 4.667], [10.469, 0.928, 8.088], [9.47, 5.893, 1.347], [10.639, 0.868, 2.544], [7.83, 5.831, 3.928], [10.062, 8.887, 8.848], [2.627, 7.652, 4.723], [10.48, 8.955, 0.971], [1.975, 1.343, 8.677], [2.778, 2.208, 3.369], [8.111, 6.902, 7.111], [2.72, 10.446, 3.013], [9.813, 0.561, 10.724], [5.177, 6.869, 6.963]], "Sn": [[6.685, 8.182, 7.694], [6.338, 9.136, 1.171], [4.336, 0.986, 3.001], [1.367, 10.795, 7.307], [0.333, 1.743, 9.852], [3.774, 8.321, 6.326], [9.129, 9.586, 10.488], [10.502, 2.689, 6.594], [0.982, 10.235, 1.81], [4.964, 5.783, 8.769], [6.679, 9.842, 4.325], [2.218, 2.778, 1.441]], "Zn": [[2.419, 2.603, 5.238], [6.182, 6.947, 3.775]]}}, "structure_relaxed_by_dft": {"cubic_cell_side_angstrom": 10.851, "positions_angstrom": {"In": [[6.477, 0.426, 9.6], [1.707, 7.903, 9.639], [8.818, 10.617, 7.273], [4.898, 4.409, 6.025], [9.709, 6.647, 8.384], [5.397, 3.044, 0.67], [3.222, 3.041, 8.658], [4.124, 5.982, 0.815], [0.008, 4.785, 10.837], [4.732, 0.59, 6.99], [1.554, 5.476, 7.084], [10.162, 0.225, 4.365], [8.625, 5.288, 5.751], [7.658, 3.47, 8.765], [7.244, 1.785, 5.249], [3.439, 8.49, 2.8], [6.677, 4.199, 3.179], [8.855, 1.616, 1.201], [7.667, 6.025, 0.191], [9.463, 7.725, 2.561], [0.553, 7.888, 5.25], [3.302, 10.736, 10.324], [9.984, 4.612, 3.03], [2.739, 5.359, 3.495]], "O": [[0.73, 6.048, 9.352], [10.599, 6.544, 3.804], [9.168, 1.32, 5.839], [5.426, 10.192, 2.636], [7.942, 8.04, 0.496], [1.765, 3.335, 10.359], [7.787, 9.618, 8.854], [7.524, 9.354, 6.124], [0.969, 3.577, 7.721], [8.952, 3.788, 7.271], [6.989, 1.18, 7.529], [5.078, 9.392, 7.534], [2.043, 9.761, 8.881], [4.899, 5.351, 4.111], [2.284, 4.527, 5.251], [6.086, 4.441, 7.836], [10.058, 3.863, 4.942], [3.644, 4.182, 1.798], [5.42, 0.608, 4.931], [3.949, 2.5, 6.507], [6.826, 3.742, 5.261], [2.999, 10.282, 6.211], [10.672, 9.698, 6.336], [4.494, 4.238, 10.048], [5.198, 7.573, 1.861], [3.579, 6.887, 9.885], [10.562, 6.323, 6.498], [4.55, 1.21, 9.055], [0.865, 4.133, 1.963], [7.095, 2.318, 10.431], [2.312, 9.157, 0.663], [7.496, 8.499, 3.025], [8.796, 5.168, 9.588], [2.103, 7.558, 7.247], [3.96, 1.487, 0.968], [6.199, 5.022, 1.212], [6.384, 6.99, 9.42], [7.99, 0.326, 3.854], [5.811, 2.338, 2.682], [8.468, 3.246, 2.44], [0.1, 9.283, 3.619], [5.245, 9.842, 10.563], [3.467, 4.885, 7.648], [1.528, 0.959, 0.561], [9.901, 2.941, 10.593], [7.68, 10.651, 0.646], [2.571, 6.741, 2.024], [0.961, 1.352, 5.687], [5.121, 8.448, 4.661], [10.409, 1.047, 8.022], [9.519, 5.889, 1.316], [10.551, 0.912, 2.453], [7.832, 5.883, 3.861], [10.306, 8.474, 9.148], [2.603, 7.649, 4.646], [10.41, 8.923, 1.119], [2.029, 1.324, 8.605], [2.776, 2.212, 3.376], [8.042, 6.817, 7.113], [2.722, 10.428, 2.989], [9.942, 0.391, 10.523], [5.1, 6.872, 6.922]], "Sn": [[6.671, 8.147, 7.664], [6.372, 9.127, 1.208], [4.324, 0.977, 3.015], [1.332, 10.76, 7.252], [0.419, 1.734, 9.783], [3.729, 8.322, 6.271], [9.172, 9.432, 10.472], [10.477, 2.715, 6.551], [0.953, 10.236, 1.83], [4.88, 5.822, 8.739], [6.63, 9.791, 4.349], [2.248, 2.751, 1.441]], "Zn": [[2.415, 2.568, 5.252], [6.105, 6.939, 3.717]]}}, "run_times": ["r²SCAN response to a field in our DFT code, 4 runs (97 to 100 atoms): 28 to 35 s each on one H100."]}